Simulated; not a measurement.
{"title": "On amorphous SiO₂ with 1.4 free OH per nm², In(CH₃)₃ converts the oxide: one Si atom leaves with CH₃ ligands, and the rest of the reagent stays", "sort": "conversion", "process": "A model of a step in thermal atomic layer etching. Materials and reagents are varied systematically, so this pair needn't be a known or workable etch.", "surface": "amorphous SiO₂ with 1.4 free OH per nm². The reacting atom is one of the top Si atoms, chosen for its low coordination. It starts with 4 O as neighbours.", "notation": "Each energy is that of its equation's right side less the left, so it's negative where energy is released. What isn't in square brackets is a gas.", "series": [{"series": "On oxides, In(CH₃)₃ converts the oxide: a metal atom leaves with CH₃ ligands, and the rest of the reagent stays", "what_changes": "the surface", "here": "amorphous SiO₂ with 1.4 free OH per nm²"}, {"series": "On amorphous SiO₂ with 1.4 free OH per nm², a reagent converts the oxide: one Si atom leaves with CH₃ ligands, and the rest of the reagent stays", "what_changes": "the reagent", "here": "In(CH₃)₃"}, {"series": "On amorphous SiO₂ with 1.4 free OH per nm², M(CH₃)₃ converts the oxide: one Si atom leaves with CH₃ ligands, and the rest of the reagent stays", "what_changes": "the central atom M", "here": "In"}], "method": {"slab": "The slab was cut from a glass that the learned potential PET-MAD-S 1.6 quenched from the melt, and that r²SCAN+rVV10 relaxed to zero stress. Its lower part is held, and the cut bonds there are capped with H or OH. That potential chose which silanols to condense, and annealed the top, and r²SCAN+rVV10 then chose among several forms. For this record DFT relaxed all but the 34 held atoms of the slab's 95 (Si₂₉H₈O₅₈), in a periodic cell of 12.05 by 12.04 Å at 91° (1.45 nm²) that is 30 Å high.", "dft": "Plane-wave PAW DFT in our DFT code, with a cutoff of 570 eV (around which the plane waves fade out), the Γ point alone, Gaussian smearing of 0.02 eV and a dipole correction. Each gas is one molecule in a box, at the same cutoff. Structures were converged on r²SCAN+rVV10's own forces, to 0.03 eV/Å unless a doubt says otherwise, by our optimiser, in which a learned potential only chooses the next point. Each energy is then a single point with a search for lower electronic states, magnetic ones included. The values in HSE06-D3(BJ), rev-vdW-DF2, RPBE and ωB97M-V are such single points on r²SCAN+rVV10's structures, and not those methods' own minima or saddles. RPBE has no dispersion term, so can put a state that dispersion binds, as it does a large adsorbed molecule, far too high.", "search": "Each changed surface was searched with the potential PET-MAD-S 1.6, learned from r²SCAN without spin, with D3(BJ) added, in 528 relaxations from random starts, short hot dynamics, ligands placed anew and hops of anions. Only forms in which every ligand is whole and bonded to some metal atom or the new centre, and no other metal atom has moved by over 1.6 Å, were counted. None was counted in which a bridge between two other Si has opened. Those counts include a deeper search, from new starts and with more moves of anions, for the surface with 2 In in place of its Si atom, and 2 CH₃ adsorbed. Molecules' shapes and spins were searched with the learned potential OrbMol-v2. DFT relaxed the lowest one or few of each, and its own lowest is given. A lower form may exist."}, "known_errors": ["This sort of step hasn't been checked against measurements on surfaces.", "A search with twice the effort and another seed led DFT to a form of one of the changed surfaces over 0.1 eV lower in 11 of 46 repeated cases (by up to 1.33 eV). Those repeats were made without any deeper search. On halides, slabs with 1.5 to 2.1 times the atoms changed 12 cases' energies by 0.076 eV on average (2.1% of their mean size), and by at most 0.22. VASP, on the same structures and where it found the same total moments, changed 26 cases' energies by 0.035 eV on average (1.3% of their mean size), and by at most 0.18. A finer k-mesh changed 24 cases' energies by 0.007 eV on average (0.2% of their mean size), and by at most 0.08.", "With two or more ligands on the atom, one search alone can miss a far lower form. ", "Molecules and crystals passed our check of the changes between like cases, against measured or tabulated enthalpies, which include the vibrations that these energies lack. r²SCAN+rVV10's mean errors, with their shares of the enthalpies' mean size, were 0.17 eV (5%) for 19 sublimations of halides, 0.10 eV (9%) for 13 gaseous dimers and adducts, 0.31 eV (33%) for 9 gas reactions that each exchange two to four F for Cl (half of it from InF₃ alone) and 0.33 eV (35%) for 4 reactions that form gaseous acetylacetonates. In the first two groups its values mostly lie above the enthalpies. On r²SCAN+rVV10's structures the four shares were 4, 8, 50 and 52% in HSE06-D3(BJ); 11, 10, 39 and 46% in rev-vdW-DF2; 43, 42, 41 and 53% in RPBE; 4, 5, 35 and 24% in ωB97M-V.", "Energies are electronic ones, extrapolated to no smearing, with no zero-point, thermal or entropy terms and no spin–orbit coupling. They hold for this slab and coverage, and the slab's size wasn't varied for this case.", "These are differences between minima. No barrier was calculated, nor any decomposition of the ligands, and each gas is the one written molecule, though some would condense or form larger ones.", "A conversion counts from the free reagent and the bare surface, so it includes the binding of all that stays. The merely adsorbed reagent may lie far lower, so a negative value doesn't show that the oxide is etched."], "doubts": ["This is one patch of 1.5 nm² of one glass, whose sites differ from each other and from other patches'. It has strained small rings, and hollows about 5 Å deep. Its two silanols are a vicinal pair, with no hydrogen bond. One top Si is strongly flattened, and may be unusually reactive.", "The reacting Si is in a strained three-membered ring, so it's probably more reactive than most of a silica surface."], "values": [{"quantity": "energy of the conversion", "definition": "[the starting surface] + 2 In(CH₃)₃ → [the surface with 2 In in place of its Si atom, and 2 CH₃ adsorbed] + Si(CH₃)₄", "eV": {"r²SCAN+rVV10": -2.05, "HSE06-D3(BJ)": -1.88, "rev-vdW-DF2": -1.7, "RPBE": -0.53, "ωB97M-V": -1.76}, "agreement": "The 4 methods with dispersion agree on the sign, and span 0.35 eV, or 17% of r²SCAN+rVV10's value. RPBE, without dispersion, has the same sign as r²SCAN+rVV10."}], "notes": ["In the search for the surface with 2 In in place of its Si atom, and 2 CH₃ adsorbed, the learned potential met a form 0.82 eV below its own lowest, in which a bridge between two other Si had opened, and which DFT didn't calculate. That form was passed over, so the state may be metastable."], "states": {"about": "All of these are r²SCAN+rVV10's, unless a key names another method. An atom's number is its place in the cell, and a bonded neighbour is any atom within about 1.3 times the sum of the covalent radii. A slab's gap and edges are those of the whole thin slab at its k-points, surface states and underside included, so they aren't the material's own. Where a molecule has no bound empty level, its LUMO is a state of its box. The dipole is the whole cell's, and is positive where its positive end is on top. Numbers differ from state to state. Positions are those of the reacting atom, its ligands and their bonded neighbours, or of the atoms around a vacancy, with the vacuum along +z.", "each": [{"state": "the starting surface", "formula": "Si₂₉H₈O₅₈", "bonded_neighbours_Å": {"Si79": "O94 1.62, O70 1.62, O68 1.65, O80 1.67"}, "bonds_that_tie_it_to_the_surface_Å": {"Si79": [1.62, 1.65, 1.67]}, "bader_charges_e": {"Si79": 3.34}, "gap_eV": {"r²SCAN+rVV10": 5.78, "HSE06-D3(BJ)": 6.88}, "band_edges_from_the_vacuum_eV": {"r²SCAN+rVV10": {"highest_filled": -7.85, "lowest_empty": -2.07}, "HSE06-D3(BJ)": {"highest_filled": -8.77, "lowest_empty": -1.89}}, "dipole_e_Å": -0.31, "positions_Å": "O68 11.74 6.12 13.35; O70 9.80 6.16 15.10; Si79 11.40 6.35 14.95; O80 12.15 7.78 15.38; O94 12.05 5.18 15.87"}, {"state": "In(CH₃)₃", "formula": "InC₃H₉", "bonded_neighbours_Å": {"In1": "C2 2.17, C6 2.17, C10 2.17"}, "bader_charges_e": {"In1": 1.23, "C10": -0.38}}, {"state": "the surface with 2 In in place of its Si atom, and 2 CH₃ adsorbed", "formula": "In₂Si₂₈C₂H₁₄O₅₈", "other_starts_relaxed_by_dft_lie_higher_by_eV": [0.01, 0.01, 0.07, 0.34], "bonded_neighbours_Å": {"In95": "O79 2.07, O93 2.08, O70 2.36, C97 2.12", "In96": "O68 2.07, O70 2.11, O93 2.18, C101 2.13"}, "bonds_that_tie_it_to_the_surface_Å": {"In95": [2.07, 2.08, 2.36], "In96": [2.07, 2.11, 2.18]}, "ligands'_bonds_to_metal_atoms_Å": ["CH₃: C97–In95 2.12", "CH₃: C101–In96 2.13"], "bader_charges_e": {"In95": 1.65, "In96": 1.65, "C97": -0.35, "C101": -0.32, "sum over the ligands": -0.46}, "gap_eV": {"r²SCAN+rVV10": 4.74, "HSE06-D3(BJ)": 5.76}, "band_edges_from_the_vacuum_eV": {"r²SCAN+rVV10": {"highest_filled": -7.06, "lowest_empty": -2.32}, "HSE06-D3(BJ)": {"highest_filled": -7.79, "lowest_empty": -2.03}}, "dipole_e_Å": -0.27, "positions_Å": "O68 11.62 5.95 13.34; O70 9.42 5.72 15.26; O79 12.47 8.36 15.94; O93 11.69 5.84 16.63; In95 10.58 7.55 16.20; In96 11.19 4.64 14.89; C97 9.04 8.94 16.66; H98 9.44 9.66 17.37; H99 8.78 9.46 15.73; H100 8.17 8.42 17.05; C101 12.04 2.78 15.48; H102 11.26 2.17 15.93; H103 12.46 2.25 14.63; H104 12.80 3.03 16.21"}, {"state": "Si(CH₃)₄", "formula": "SiC₄H₁₂", "bonded_neighbours_Å": {"Si1": "C6 1.87, C10 1.87, C14 1.87, C2 1.87"}, "bader_charges_e": {"Si1": 2.94, "C2": -0.72, "C6": -0.72, "C10": -0.72, "C14": -0.72}, "homo_lumo_gap_eV": {"r²SCAN+rVV10": 7.11, "HSE06-D3(BJ)": 7.4}, "positions_Å": "Si1 8.37 8.55 8.74; C2 8.54 8.53 6.88; H3 8.97 9.46 6.51; H4 9.18 7.71 6.54; H5 7.56 8.41 6.40; C6 7.63 6.93 9.32; H7 6.64 6.77 8.89; H8 8.25 6.08 9.03; H9 7.52 6.90 10.41; C10 7.26 9.96 9.26; H11 7.67 10.92 8.94; H12 6.26 9.86 8.82; H13 7.14 10.00 10.35; C14 10.06 8.77 9.52; H15 10.74 7.96 9.23; H16 10.52 9.70 9.20; H17 10.01 8.78 10.61"}]}, "run_times": ["r²SCAN+rVV10 relaxation in our DFT code, with the learned potential PET-MAD choosing the steps, 6 runs (95 to 104 atoms): 63 to 220 s each on 16 vCPUs (AMD EPYC, Intel Xeon).", "r²SCAN+rVV10 single point in our DFT code, with a search for lower electronic states, 6 runs (95 to 104 atoms): 62 to 144 s each on 16 vCPUs (AMD EPYC, Intel Xeon).", "search for low forms with the learned potential PET-MAD and D3(BJ), 5 runs (95 to 104 atoms): 3,196 to 6,068 s each on 16 vCPUs (AMD EPYC).", "rev-vdW-DF2 single point in our DFT code, with a search for lower electronic states, 2 runs (95 to 104 atoms): 81 to 82 s each on 16 vCPUs (AMD EPYC, Intel Xeon).", "RPBE single point in our DFT code, with a search for lower electronic states, 2 runs (95 to 104 atoms): 34 to 101 s each on 16 vCPUs (AMD EPYC, Intel Xeon).", "HSE06-D3(BJ) single point in our DFT code, with a search for lower electronic states (95 atoms): 17 s on one H200.", "ωB97M-V single point in our DFT code, with a search for lower electronic states (95 atoms): 24 s on one H200.", "search for a molecule's low forms with the learned potential OrbMol-v2, 2 runs (13 to 17 atoms): 16 to 34 s each on 8 vCPUs (AMD EPYC).", "r²SCAN+rVV10 relaxation of a molecule in our DFT code, with the learned potential OrbMol-v2 choosing the steps, 2 runs (13 to 17 atoms): 21 s each on 16 vCPUs (AMD EPYC).", "r²SCAN+rVV10 single point of a molecule in our DFT code, with a search for lower electronic states, 2 runs (13 to 17 atoms): 53 to 65 s each on 8 vCPUs (AMD EPYC).", "rev-vdW-DF2 single point of a molecule in our DFT code, with a search for lower electronic states, 2 runs (13 to 17 atoms): 32 to 41 s each on 8 vCPUs (AMD EPYC).", "RPBE single point of a molecule in our DFT code, with a search for lower electronic states, 2 runs (13 to 17 atoms): 19 to 24 s each on 8 vCPUs (AMD EPYC).", "HSE06-D3(BJ) single point of a molecule in our DFT code, with a search for lower electronic states, 2 runs (13 to 17 atoms): 10 to 15 s each on one H200.", "ωB97M-V single point of a molecule in our DFT code, with a search for lower electronic states, 2 runs (13 to 17 atoms): 18 to 29 s each on one H200.", "HSE06-D3(BJ) single point in our DFT code, with a search for lower electronic states (104 atoms): 18 s on one H100.", "ωB97M-V single point in our DFT code, with a search for lower electronic states (104 atoms): 31 s on one H100."]}